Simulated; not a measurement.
{"formula": "KY2CuS4", "space_group": "Cmcm", "property": "phonon spectrum", "method": {"name": "harmonic phonons by finite displacements in r²SCAN", "program": "The DFT code for the forces and phonopy 4.13 for the interpolation, with our own scripts for the force constants and sums", "known_error": "In our tests of r²SCAN on insulators without moments, the highest optical frequency at Γ, without any longitudinal shift, was typically 1.3% from the measured one (91 crystals) and the entropy at 298 K 1.2% (62), with nine in ten within about 6 and 4%, but one soft polar mode was 30% too low."}, "notes": ["The force constants are from frozen waves at 6 distinct wavevectors, on a superlattice that is at least 7 Å across.", "The LO–TO splitting is from Born charges and ε∞ found by perturbation theory with r²SCAN.", "The optical frequencies at Γ are without the shift of the longitudinal modes.", "On a superlattice under 10 Å across the displacements may be off by 5% or more, since it has few of the long waves on which they rest.", "The sums over the modes are given whether or not the crystal survives to each temperature, and leave out anharmonicity and thermal expansion.", "An instability between the calculated wavevectors could be missed, as could a weak one to a uniform strain.", "The Debye temperature is that of a Debye spectrum with the same mean frequency, and can lie far from the usual one, which rests on the sound waves.", "The dispersion's lines are in the reciprocal axes of the conventional cell, and run from Γ up to the wave that doubles the primitive cell. A point with * is interpolated, which is least sure for the lowest branches, and can make a real mode imaginary. At ζ = 0 the longitudinal modes have their shift for that direction. On a superlattice under 10 Å across, a low mode with * can be off by half or more, as one was in our test of HfVGe.", "Wavevectors q are in the reciprocal axes of the conventional cell. After ≡ comes the shortest equivalent one.", "The remaining notes are on the crystal's structure and ground state.", "r²SCAN puts Cu's and Ag's filled d levels too high, so such a compound's gap is typically 0.6 to 1.1 eV too narrow, and can close."], "structure": {"cell": {"a": 3.951, "b": 13.459, "c": 13.687}, "sites": [["K", "4c", 0, 0.1089, 0.25], ["Y", "8f", 0, 0.3655, 0.0627], ["Cu", "4c", 0, 0.8371, 0.25], ["S", "4a", 0, 0, 0], ["S", "4c", 0, 0.4304, 0.25], ["S", "8f", 0, 0.2631, 0.6117]], "relaxed_in": "r²SCAN", "starting_structure": "a measured one from the Crystallography Open Database"}, "values": {"has_imaginary_modes": false, "highest_frequency_cm-1": 341, "optical_frequencies_at_gamma_cm-1": [43, 60, 68, 82, 86, 95, 97, 100, 101, 102, 111, 114, 122, 123, 123, 127, 128, 141, 147, 152, 159, 164, 176, 200, 201, 223, 224, 228, 229, 232, 233, 248, 250, 254, 256, 256, 256, 266, 269, 277, 300, 311, 316, 323, 338], "highest_longitudinal_frequency_at_gamma_cm-1": 341, "frequencies_at_zone_boundary_cm-1": {"q = (0, 0, 1/2)": [30, 30, 35, 35, 63, 63, 81, 81, 89, 89, 101, 101, 104, 104, 122, 122, 124, 124, 132, 132, 141, 141, 157, 157, 171, 171, 200, 200, 223, 223, 228, 228, 234, 234, 255, 255, 256, 256, 260, 260, 271, 271, 308, 308, 318, 318, 335, 335], "q = (1, 0, 0) ≡ (0, 1, 0)": [50, 66, 66, 70, 75, 81, 84, 84, 86, 87, 89, 91, 97, 111, 118, 119, 120, 120, 122, 132, 134, 136, 145, 151, 167, 172, 204, 204, 218, 219, 226, 229, 244, 247, 248, 251, 251, 256, 258, 259, 266, 292, 300, 308, 310, 316, 333, 340], "q = (1, 0, 1/2) ≡ (0, 1, 1/2)": [51, 51, 68, 68, 77, 77, 84, 84, 89, 89, 98, 98, 104, 104, 115, 115, 119, 119, 130, 130, 138, 138, 141, 141, 170, 170, 204, 204, 218, 218, 227, 227, 247, 247, 249, 249, 255, 255, 257, 257, 277, 277, 307, 307, 316, 316, 335, 335], "q = (1/2, 1/2, 0)": [82, 87, 90, 94, 95, 98, 99, 101, 108, 111, 112, 114, 118, 120, 122, 126, 129, 132, 133, 133, 149, 151, 158, 163, 176, 188, 224, 226, 236, 236, 236, 236, 247, 247, 248, 252, 254, 261, 266, 266, 272, 274, 280, 288, 304, 314, 317, 319], "q = (1/2, 1/2, 1/2)": [84, 84, 88, 88, 98, 98, 106, 106, 112, 112, 114, 114, 115, 115, 119, 119, 132, 132, 133, 133, 155, 155, 156, 156, 182, 182, 224, 224, 234, 234, 240, 240, 247, 247, 251, 251, 254, 254, 267, 267, 268, 268, 294, 294, 303, 303, 319, 319]}, "dispersion_cm-1": {"(ζ, 0, 0)": {"ζ = 0": [0, 0, 0, 43, 60, 68, 82, 87, 95, 97, 100, 101, 102, 111, 114, 122, 123, 123, 127, 128, 141, 147, 152, 159, 164, 176, 200, 220, 223, 228, 229, 232, 233, 248, 250, 253, 256, 256, 257, 266, 269, 277, 300, 311, 314, 316, 323, 338], "ζ = 1/2*": [82, 86, 93, 93, 95, 99, 99, 100, 106, 109, 114, 117, 118, 120, 122, 124, 129, 132, 132, 139, 141, 148, 152, 177, 178, 184, 226, 227, 232, 234, 237, 237, 247, 250, 250, 250, 251, 262, 265, 266, 272, 274, 279, 289, 304, 314, 316, 319], "ζ = 1": [50, 66, 66, 70, 75, 81, 84, 84, 86, 87, 89, 91, 97, 111, 118, 119, 120, 120, 122, 132, 134, 136, 145, 151, 167, 172, 204, 204, 218, 219, 226, 229, 244, 247, 248, 251, 251, 256, 258, 259, 266, 292, 300, 308, 310, 316, 333, 340]}, "(0, ζ, 0)": {"ζ = 0": [0, 0, 0, 43, 60, 68, 82, 86, 95, 99, 100, 101, 102, 112, 114, 122, 123, 123, 127, 128, 141, 149, 156, 159, 164, 176, 200, 201, 223, 224, 228, 229, 233, 248, 250, 254, 256, 256, 257, 263, 269, 277, 300, 311, 316, 320, 323, 341], "ζ = 1/2*": [32, 41, 56, 60, 69, 70, 76, 83, 85, 96, 97, 98, 99, 113, 117, 119, 120, 121, 126, 133, 135, 141, 155, 157, 166, 171, 202, 202, 221, 221, 227, 229, 238, 247, 249, 253, 254, 255, 257, 259, 267, 286, 300, 310, 315, 317, 328, 340], "ζ = 1": [50, 66, 66, 70, 75, 81, 84, 84, 86, 87, 89, 91, 97, 111, 118, 119, 120, 120, 122, 132, 134, 136, 145, 151, 167, 172, 204, 204, 218, 219, 226, 229, 244, 247, 248, 251, 251, 256, 258, 259, 266, 292, 300, 308, 310, 316, 333, 340]}, "(0, 0, ζ)": {"ζ = 0": [0, 0, 0, 46, 60, 68, 82, 86, 95, 97, 100, 102, 107, 111, 114, 122, 123, 123, 127, 128, 146, 147, 152, 159, 164, 176, 200, 201, 223, 224, 228, 229, 232, 238, 250, 254, 256, 256, 257, 266, 269, 277, 300, 311, 316, 323, 333, 338], "ζ = 1/4*": [16, 18, 32, 42, 50, 75, 84, 85, 87, 95, 100, 102, 103, 106, 122, 122, 123, 126, 127, 130, 144, 144, 154, 158, 167, 174, 200, 200, 223, 223, 228, 229, 232, 236, 253, 254, 256, 257, 257, 264, 269, 275, 303, 313, 314, 322, 333, 337], "ζ = 1/2": [30, 30, 35, 35, 63, 63, 81, 81, 89, 89, 101, 101, 104, 104, 122, 122, 124, 124, 132, 132, 141, 141, 157, 157, 171, 171, 200, 200, 223, 223, 228, 228, 234, 234, 255, 255, 256, 256, 260, 260, 271, 271, 308, 308, 318, 318, 335, 335]}}, "density_of_states": {"bin_width_cm-1": 20, "percent_of_modes": [0, 0, 2, 4, 12, 12, 13, 7, 4, 1, 2, 12, 13, 7, 3, 7, 3, 0]}, "mean_frequency_cm-1": 183, "mean_frequency_by_element_cm-1": {"K": 121, "Y": 146, "Cu": 120, "S": 233}, "debye_temperature_of_the_mean_frequency_K": 351, "widest_gap_cm-1": 12, "branch_groups": [{"branches": 26, "range_cm-1": [0, 188], "kinetic_energy_percent": {"Y": 37, "K": 23, "Cu": 21, "S": 19}}, {"branches": 22, "range_cm-1": [200, 341], "kinetic_energy_percent": {"S": 86, "Y": 10}}], "zero_point_energy_meV_per_atom": 34.1, "vibrational_free_energy_meV_per_atom": {"50 K": 34, "100 K": 30, "200 K": 13, "298 K": -15, "600 K": -143, "1000 K": -372}, "vibrational_entropy_J_per_K_mol_atoms": {"50 K": 2.9, "100 K": 10.1, "200 K": 22.8, "298 K": 31.7, "600 K": 48.5, "1000 K": 61.0}, "isochoric_heat_capacity_J_per_K_mol_atoms": {"50 K": 6.4, "100 K": 14.7, "200 K": 21.3, "298 K": 23.1, "600 K": 24.5, "1000 K": 24.8}, "isochoric_specific_heat_at_298_K_J_per_g_K": 0.453, "mean_on_site_force_constant_N_per_m": {"K": 37, "Y": 132, "Cu": 64, "S": 112}, "rms_displacement_along_one_axis_at_298_K_Å": {"K": 0.13, "Y": 0.084, "Cu": 0.109, "S": 0.092}, "rms_displacement_along_one_axis_at_0_K_Å": {"K": 0.063, "Y": 0.04, "Cu": 0.05, "S": 0.052}, "rms_displacement_by_axis_at_298_K_Å": {"K": {"a": 0.112, "b": 0.113, "c": 0.16}, "Y": {"a": 0.078, "b": 0.088, "c": 0.086}, "Cu": {"a": 0.113, "b": 0.115, "c": 0.1}, "S": {"a": 0.085, "b": 0.093, "c": 0.097}}}, "ground_state": {"method": "r²SCAN", "program": "dft", "energy_above_hull_meV_per_atom": 0, "magnetic_order": "none"}, "notes_on_the_results": {"notes": ["The zone's boundary is listed only where a wave doubles the cell. The softest mode there has 47% of its kinetic energy on Y, 32% on S and 14% on Cu, and moves the atoms mostly along b."]}, "run_times": {"this_property": ["r²SCAN single point, 71 runs: from 12 s (16 atoms, 64 k-points) to 42 s (32 atoms, 32 k-points) on 16 vCPUs, summing to 29 min.", "r²SCAN DFPT permittivity and Born charges with their ground state (16 atoms, 80 k-points, further k-points of its own for the field's response): 50 s on 16 vCPUs (AMD EPYC).", "phonopy, phonon spectrum and thermal properties from given force constants (16 atoms): 5 s on 4 vCPUs (AMD EPYC).", "phonopy, phonon density of states from given force constants (16 atoms): 3 s on 4 vCPUs (AMD EPYC).", "phonopy, phonon dispersion from given force constants (16 atoms): 2 s on 4 vCPUs (AMD EPYC).", "Together these used 8.1 vCPU-hours."]}}